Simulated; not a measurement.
{"formula": "NiP4", "space_group": "P2_1/c", "property": "orbital make-up of the electronic states", "method": {"name": "r²SCAN, with Löwdin's projections of the states", "program": "our DFT code", "known_error": "In our tests on 61 crystals, our DFT code and VASP agreed within 0.05 eV on a centre and 1 point on a share nine times in ten, but another choice of orbitals often changes a share by 10 to 60% of itself, and typically moves a centre by 0.1 eV, or by 0.3 for an early metal's d and 0.7 for a metal's p."}, "notes": ["Our DFT code projects the states on free atoms' orbitals, made orthogonal by Löwdin's method, and our own script averages over energy, so counts and shares are approximate.", "A shell's centre is the mean energy of the middle 80% of its filled states, over all its element's atoms, and its marks are the means around their 10% and 90% points. Its count includes its share of the bonds, so a formally empty shell has one too.", "Energies are from the Fermi level, and states are counted down to −12 eV, or −17 for P 3p. A shell may have gaps between its marks, so its centre is a mean and needn't be a level. Weight in a distant band can pull a mark far out, and the centre too.", "Densities of states are of both spins, and are converged to about 5%, except beside narrow peaks and in dips. Those at the Fermi level are averaged over about 0.1 eV, so beside a steep edge they take in its tail.", "The rest of the states lies in shells that aren't named, such as most elements' outer s, or in no orbital, as between the atoms. Most metals' empty p shells aren't projected on, so their neighbours' counts and shares take in part of that weight."], "caution": "The crystal's structure or ground state is in some doubt; see the notes after the results.", "values": {"filled_shells": {"Ni 3d": {"electrons_per_atom": 8.8, "centre_eV": -2.99, "lower_mark_eV": -4.7, "upper_mark_eV": -1.5}, "P 3p": {"electrons_per_atom": 3.4, "centre_eV": -5.41, "lower_mark_eV": -11.2, "upper_mark_eV": -2.2}}, "states_at_the_fermi_level_per_eV_per_atom": 0.46, "mean_states_per_eV_per_atom_in_ranges_from_the_fermi_level": {"−1.5 to 0 eV": 0.27, "−0.3 to 0 eV": 0.37, "0 to 0.3 eV": 0.5, "0 to 1.5 eV": 0.39}, "shares_at_the_fermi_level_percent": {"P 3p": 44, "Ni 3d": 36, "the rest": 19}, "states_at_the_fermi_level_per_eV_per_atom_of_its_element": {"Ni 3d": 0.83, "P 3p": 0.25}}, "structure": {"cell": {"a": 4.788, "b": 4.749, "c": 6.731, "beta": 99.81}, "sites": [["Ni", "2a", 0, 0, 0], ["P", "4e", 0.214, 0.1901, 0.7505], ["P", "4e", 0.3802, 0.6523, 0.0807]], "relaxed_in": "r²SCAN", "starting_structure": "a calculated one from the Alexandria database"}, "ground_state": {"method": "r²SCAN", "program": "our DFT code", "energy_above_hull_meV_per_atom": 42, "magnetic_order": "none"}, "notes_on_the_results": {"notes": ["Within 1.5 eV of the Fermi level the density of states, per eV and atom and averaged over about 0.1 eV, is highest (0.52) at +0.15 eV. It stays above half of that from −0.33 to +1.28 eV. Within 1.5 eV of the Fermi level it is lowest (0.092) at the lower end of that range.", "The remaining notes are on the crystal's structure and ground state.", "Learned potentials relaxed some other structures of this formula and put them higher, and DFT didn't calculate them, so one may still be lower."]}, "run_times": {"this_property": ["Our DFT code, r²SCAN single point with density of states (10 atoms, 384 k-points, 1,960-point k-mesh for the density of states): 36 s on 16 vCPUs (AMD EPYC)."]}}